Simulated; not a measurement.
{"formula": "Rb3AlCl6", "space_group": "P2_1/c", "property": "orbital make-up of the electronic states", "method": {"name": "r²SCAN+rVV10, with Löwdin's projections of the states", "program": "our DFT code", "known_error": "In our tests on 61 crystals, our DFT code and VASP agreed within 0.05 eV on a centre and 1 point on a share nine times in ten, but another choice of orbitals often changes a share by 10 to 60% of itself, and typically moves a centre by 0.1 eV, or by 0.3 for an early metal's d and 0.7 for a metal's p."}, "notes": ["Our DFT code projects the states on free atoms' orbitals, made orthogonal by Löwdin's method, and our own script averages over energy, so counts and shares are approximate.", "A shell's centre is the mean energy of the middle 80% of its filled states, over all its element's atoms, and its marks are the means around their 10% and 90% points. Its count includes its share of the bonds, so a formally empty shell has one too.", "Energies are from the valence-band top, and states are counted down to −17 eV. A shell may have gaps between its marks, so its centre is a mean and needn't be a level. Weight in a distant band can pull a mark far out, and the centre too.", "The shares of the highest filled and the lowest empty state are means over any states that are degenerate with them. Those within 0.3 eV can differ, since a flatter band nearby can outweigh that state.", "These states are calculated without spin–orbit coupling, which would split Rb 4p.", "The remaining notes are on the crystal's structure and ground state.", "The gap of a halide in r²SCAN+rVV10 is typically 25 to 35% too narrow, by our tests."], "caution": "Some of these results are doubtful; see the notes after them.", "values": {"filled_shells": {"Rb 4p": {"electrons_per_atom": 6.0, "centre_eV": -8.56, "lower_mark_eV": -8.7, "upper_mark_eV": -8.5}, "Al 3p": {"electrons_per_atom": 1.5, "centre_eV": null, "lower_mark_eV": null, "upper_mark_eV": -2.6}, "Cl 3p": {"electrons_per_atom": 5.6, "centre_eV": -1.14, "lower_mark_eV": -2.9, "upper_mark_eV": -0.1}}, "shares_within_0.3_eV_of_the_valence_band_top_percent": {"Cl 3p": 99, "the rest": 1}, "shares_within_0.3_eV_of_the_conduction_band_bottom_percent": {"Cl 3p": 8, "the rest": 92}, "shares_of_the_highest_filled_state_percent": {"Cl 3p": 99, "the rest": 1}, "shares_of_the_lowest_empty_state_percent": {"Cl 3p": 5, "the rest": 95}}, "structure": {"cell": {"a": 7.296, "b": 7.681, "c": 12.832, "beta": 124.59}, "sites": [["Rb", "2a", 0, 0, 0], ["Rb", "4e", 0.2742, 0.0666, 0.7529], ["Al", "2d", 0.5, 0, 0.5], ["Cl", "4e", 0.2045, 0.0214, 0.2881], ["Cl", "4e", 0.2752, 0.662, 0.0401], ["Cl", "4e", 0.3869, 0.2408, 0.0452]], "relaxed_in": "r²SCAN+rVV10", "starting_structure": "a calculated one from the Alexandria database"}, "ground_state": {"method": "r²SCAN+rVV10", "program": "our DFT code", "energy_above_hull_meV_per_atom": 26, "magnetic_order": "none"}, "notes_on_the_results": {"notes": ["Part of Al 3p lies far down, among the s bands, which pull its lower mark down to −13.6 eV, and can pull its centre too, which comes out at −7.72 eV, so neither is given as a value.", "The highest energy at which Rb 4p holds most of the states is −8.44 eV, and the next band begins 3.90 eV above that.", "The rest of the states lies in shells that aren't named, such as most elements' outer s, or in no orbital, as between the atoms. At the conduction-band bottom it is so large that the named shells are a poor description. Most metals' empty p shells aren't projected on, so their neighbours' counts and shares take in part of that weight."]}, "run_times": {"this_property": ["Our DFT code, r²SCAN+rVV10 single point with density of states (20 atoms, 48 k-points, 384-point k-mesh for the density of states): 2.0 min on 16 vCPUs (Intel Xeon)."]}}